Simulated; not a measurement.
{"property": "core-level binding energies and their shifts (XPS)", "surface": "bare Ru(0001)", "species": "What this step leaves on the surface.", "step": "Further dissociation, on bare Ru(0001): first SiMe₃(NMe₂) dissociates at its bond to NMe₂; and in this step the fragment gives Me to the face", "equation": "SiMe₃* → SiMe₂* + Me*", "notation": "A star marks what is bound to the surface. Me is methyl and NMe₂ is dimethylamido.", "molecules": ["SiMe₃(NMe₂), (dimethylamino)trimethylsilane (DMATMS)"], "structure_from": "r²SCAN+rVV10 in our DFT code relaxed it, after a search with a learned potential. In that functional the step's energy is -0.29 eV, where a negative one is downhill. That doesn't show that the step occurs, and the product may have lower forms.", "series": ["Core levels after a step on several surfaces: first SiMe₃(NMe₂) dissociates at its bond to NMe₂; and in this step the fragment gives Me to the face, changing the surface"], "slab": "The slab was cut from the bulk crystal, with 4 atomic layers. The lowest 2 are held at the bulk's places. Here its cell has 64 Ru, Si, 5 C, 15 H and N in all, on 1.01 nm², which makes 0.99 of the added species per nm².", "definition": "A binding energy is the energy that takes one electron out of that atom's core shell, with the other electrons relaxed and the nuclei held, as in the main line of an X-ray photoelectron spectrum (XPS). It counts from the Fermi level. For a shift from a gas, the clean face's work function is added. A shift is this line less the other, so that a positive one is a higher binding energy. Its initial-state part is the change in the depth of the shell's Kohn–Sham level without a hole, and its final-state part is the rest, which is negative where the hole is better screened. Satellites, multiplets and vibrations are left out.", "method": "Plane-wave PAW DFT in VASP 6.6.1, in r²SCAN, RPBE and PBEsol, all on that one structure, with a cutoff of 450 eV, real-space projectors, Gaussian smearing of 0.15 eV, a shifted 3×3 mesh, and the Coulomb kernel cut off across the vacuum. The PAW files are Ru, Si_GW, C, H and N_GW. Each energy is the difference of two self-consistent total energies, with and without the hole (ΔSCF). The hole is spherical and has no spin, and the rest of the core is frozen. The runs have no spin. The electron goes to the Fermi level. Our own classical correction, for a charge and its mirror image with the calculated dipole, takes out the repulsion of the hole's periodic images. Charges are Bader's, from critic2, and count the hole's own. They're only a rough guide to a shift, since a hole makes its atom's basin swell, and the border between two atoms of one element moves easily. So a species' gain of Bader electrons overstates what the hole draws from the slab, most of all where its atom is bonded to the surface. A bond here is a distance within about 0.4 Å of the sum of two covalent radii. For H that is 0.3 Å, so a line's fragment may be named without an H that bridges to the surface.", "scale": "The calculation gives only differences, so each functional is made to match one measured line of each element, which no shift depends on: Si 2p3/2 at 107.1 eV in SiH4 gas (our estimate from the 107.3 eV that Ozaki et al., 2016 give for Si 2p, which we take for the doublet's centre); N 1s at 405.52 eV in NH3 gas (as given by Jana and Herbert, 2023); C 1s at 290.84 eV in CH4 gas (as given by Wang and Chong, 2025); Ru 3d5/2 at 280 eV from the Fermi level in ruthenium (as given by the X-Ray Data Booklet).", "known_errors": "Our lab check was on faces of metals, clean and with atoms or small molecules. r²SCAN missed 19 measured shifts of the substrate's own top atoms by 0.07 eV on average, or 20% of their mean size (RPBE by 0.06 eV and PBEsol by 0.06 eV), and by 0.1 at most, and had the right sign in 15 of the 15 of 0.2 eV or more. It missed 34 binding energies by 0.20 eV on average, or 0.05% (RPBE by 0.26 eV and PBEsol by 0.27 eV), and by 0.7 at most. In a change of those from one species or surface to another it missed by 0.29 eV, or 23% of the changes' mean size. That met our own marks. It had no case like this one, with such a species on this sort of substrate, so these values' errors may be larger. On the molecules by which we chose the PAW files, r²SCAN's shifts differed on average from those of all-electron PySCF, whose whole core relaxes, by 0.18 eV for Si (7%; 6 molecules; 0.11 eV in the final-state part alone), 0.04 eV for N (1%; 8 molecules; 0.02 eV in the final-state part alone), 0.05 eV for C (1%; 10 molecules; 0.03 eV in the final-state part alone) and 0.34 eV for Ru (5%; 3 molecules; 0.07 eV in the final-state part alone). In tests on Al, Cu or Ru, a line moved by 0.02 eV on average and 0.07 at most with the holes twice as far apart, at the same coverage (6 holes, in PBEsol); by 0.01 eV on average and 0.02 at most with a finer k-mesh (6 holes, in PBEsol); by 0.04 eV on average and 0.14 at most with a cutoff of 600 eV and exact projectors (6 holes, in r²SCAN). At the top of a tall species the holes' distance moved one by 0.11 eV. No thicker slab of a metal was tested. No shift of a surface species from a free molecule was checked against measurements, and such a one also has the error of the face's vacuum level. The lines are for this coverage, and include the field of the species in the other cells. In three PBEsol tests outside metals, a quarter of the coverage moved a line by 0.14 to 0.37 eV, or 14 to 27% of the species' change to the vacuum level. A line also depends on its structure: bonds 0.02 Å shorter moved one molecule's Hf 4f by 0.22 eV.", "not_calculated": "The lines of 1 further sort of atom in or beside the species.", "substrate": {"about": "Its own lines are of a hole in a supercell of 96 atoms of the bulk crystal, at the slab's calculated lattice. The scales' crystals have lattices of their own, so even a pure metal's line can differ a little from the one that sets its scale.", "binding_energy_eV": {"Ru 3d5/2": {"r²SCAN": 279.99, "RPBE": 280.0, "PBEsol": 279.99}}, "clean_face's_work_function_eV": {"r²SCAN": 5.05, "RPBE": 4.87, "PBEsol": 5.17}, "work_function_with_the_species_in_r²SCAN_eV": 3.74}, "lines": [{"line": "Si 2p3/2", "atom": "Si1", "which_is": "Si in C2H6Si, bonded to 2 C, and to 3 Ru of the surface", "atoms_like_it_with_itself": 1, "bond_lengths_ang": {"C": [1.89, 1.93], "surface Ru": [2.37, 2.41, 2.64]}, "height_over_the_clean_face's_outermost_heavy_atom_ang": 1.9, "binding_energy_eV": {"r²SCAN": 99.09, "RPBE": 99.15, "PBEsol": 99.25}, "shifts": [{"from": "free SiMe3(NMe2)'s Si bonded to N and 3 C", "eV": {"r²SCAN": -1.71, "RPBE": -1.77, "PBEsol": -1.44}, "initial-state_part_in_r²SCAN_eV": 1.55, "final-state_part_in_r²SCAN_eV": -3.26}], "in_r²SCAN": {"bader_charge_without_and_with_the_hole_e": [1.69, 0.66], "species'_gain_of_bader_electrons_with_the_hole": 1.47, "correction_for_the_hole's_images_already_included_eV": 0.0}}, {"line": "N 1s", "atom": "N2", "which_is": "N in C2H6N, bonded to 2 C, and to 2 Ru of the surface", "atoms_like_it_with_itself": 1, "bond_lengths_ang": {"C": [1.46, 1.46], "surface Ru": [2.12, 2.17]}, "height_over_the_clean_face's_outermost_heavy_atom_ang": 1.8, "binding_energy_eV": {"r²SCAN": 398.44, "RPBE": 398.51, "PBEsol": 398.69}, "shifts": [{"from": "free SiMe3(NMe2)'s N bonded to 2 C and Si", "eV": {"r²SCAN": -0.24, "RPBE": -0.31, "PBEsol": -0.02}, "initial-state_part_in_r²SCAN_eV": 3.01, "final-state_part_in_r²SCAN_eV": -3.25}], "in_r²SCAN": {"bader_charge_without_and_with_the_hole_e": [-1.09, -1.13], "species'_gain_of_bader_electrons_with_the_hole": 0.72, "correction_for_the_hole's_images_already_included_eV": -0.01}}, {"line": "C 1s", "atom": "C3", "which_is": "C in CH3, bonded to 3 H, and to 3 Ru of the surface", "atoms_like_it_with_itself": 1, "bond_lengths_ang": {"H": [1.11, 1.11, 1.12], "surface Ru": [2.26, 2.28, 2.33]}, "height_over_the_clean_face's_outermost_heavy_atom_ang": 1.7, "binding_energy_eV": {"r²SCAN": 284.18, "RPBE": 284.24, "PBEsol": 284.3}, "shifts": [{"from": "free SiMe3(NMe2)'s C bonded to 3 H and Si", "eV": {"r²SCAN": -0.45, "RPBE": -0.54, "PBEsol": -0.26}, "initial-state_part_in_r²SCAN_eV": 2.82, "final-state_part_in_r²SCAN_eV": -3.27}], "in_r²SCAN": {"bader_charge_without_and_with_the_hole_e": [-0.42, -1.2], "species'_gain_of_bader_electrons_with_the_hole": 0.74, "correction_for_the_hole's_images_already_included_eV": 0.0}}, {"line": "C 1s", "atom": "C4", "which_is": "C in C2H6Si, bonded to 3 H and Si, and to Ru of the surface", "atoms_like_it_with_itself": 1, "bond_lengths_ang": {"H": [1.09, 1.09, 1.12], "Si": [1.93], "surface Ru": [2.56]}, "height_over_the_clean_face's_outermost_heavy_atom_ang": 2.6, "binding_energy_eV": {"r²SCAN": 283.68, "RPBE": 283.7, "PBEsol": 283.73}, "shifts": [{"from": "free SiMe3(NMe2)'s C bonded to 3 H and Si", "eV": {"r²SCAN": -0.95, "RPBE": -1.09, "PBEsol": -0.84}, "initial-state_part_in_r²SCAN_eV": 1.91, "final-state_part_in_r²SCAN_eV": -2.86}], "in_r²SCAN": {"bader_charge_without_and_with_the_hole_e": [-0.68, -1.38], "species'_gain_of_bader_electrons_with_the_hole": 0.76, "correction_for_the_hole's_images_already_included_eV": -0.02}}, {"line": "C 1s", "atom": "C5", "which_is": "C in C2H6N, bonded to 3 H and N", "atoms_like_it_with_itself": 2, "bond_lengths_ang": {"H": [1.1, 1.1, 1.1], "N": [1.46]}, "height_over_the_clean_face's_outermost_heavy_atom_ang": 2.7, "binding_energy_eV": {"r²SCAN": 285.26, "RPBE": 285.22, "PBEsol": 285.2}, "shifts": [{"from": "free SiMe3(NMe2)'s C bonded to 3 H and N", "eV": {"r²SCAN": -0.86, "RPBE": -1.0, "PBEsol": -0.77}, "initial-state_part_in_r²SCAN_eV": 1.83, "final-state_part_in_r²SCAN_eV": -2.69}], "in_r²SCAN": {"bader_charge_without_and_with_the_hole_e": [0.33, -0.76], "species'_gain_of_bader_electrons_with_the_hole": 0.63, "range_of_the_like_atoms'_initial-state_shifts_from_this_one_eV": [0.0, 0.15], "correction_for_the_hole's_images_already_included_eV": -0.02}}, {"line": "C 1s", "atom": "C6", "which_is": "C in C2H6Si, bonded to 3 H and Si", "atoms_like_it_with_itself": 1, "bond_lengths_ang": {"H": [1.09, 1.09, 1.09], "Si": [1.89]}, "height_over_the_clean_face's_outermost_heavy_atom_ang": 3.6, "binding_energy_eV": {"r²SCAN": 283.9, "RPBE": 283.95, "PBEsol": 283.95}, "shifts": [{"from": "free SiMe3(NMe2)'s C bonded to 3 H and Si", "eV": {"r²SCAN": -0.73, "RPBE": -0.84, "PBEsol": -0.61}, "initial-state_part_in_r²SCAN_eV": 1.5, "final-state_part_in_r²SCAN_eV": -2.23}], "in_r²SCAN": {"bader_charge_without_and_with_the_hole_e": [-0.67, -1.36], "species'_gain_of_bader_electrons_with_the_hole": 0.87, "correction_for_the_hole's_images_already_included_eV": -0.08}}, {"line": "Ru 3d5/2", "atom": "Ru7", "which_is": "surface Ru bonded to 9 Ru, and to C and Si of the species", "atoms_like_it_with_itself": 1, "bond_lengths_ang": {"Ru": "2.60 to 2.76", "species C": [2.56], "species Si": [2.64]}, "height_over_the_clean_face's_outermost_heavy_atom_ang": 0.1, "binding_energy_eV": {"r²SCAN": 279.74, "RPBE": 279.75, "PBEsol": 279.77}, "shifts": [{"from": "the substrate's own line", "eV": {"r²SCAN": -0.26, "RPBE": -0.25, "PBEsol": -0.22}, "initial-state_part_in_r²SCAN_eV": -0.21, "final-state_part_in_r²SCAN_eV": -0.05}], "in_r²SCAN": {"bader_charge_without_and_with_the_hole_e": [0.04, -0.23], "correction_for_the_hole's_images_already_included_eV": 0.0}}, {"line": "Ru 3d5/2", "atom": "Ru8", "which_is": "surface Ru bonded to H and 9 Ru", "atoms_like_it_with_itself": 1, "bond_lengths_ang": {"H": [2.07], "Ru": "2.54 to 2.75"}, "height_over_the_clean_face's_outermost_heavy_atom_ang": 0.0, "binding_energy_eV": {"r²SCAN": 279.61, "RPBE": 279.62, "PBEsol": 279.64}, "shifts": [{"from": "the substrate's own line", "eV": {"r²SCAN": -0.39, "RPBE": -0.38, "PBEsol": -0.35}, "initial-state_part_in_r²SCAN_eV": -0.33, "final-state_part_in_r²SCAN_eV": -0.06}], "in_r²SCAN": {"bader_charge_without_and_with_the_hole_e": [-0.01, -0.28], "correction_for_the_hole's_images_already_included_eV": 0.0}}, {"line": "Ru 3d5/2", "atom": "Ru9", "which_is": "surface Ru bonded to 9 Ru, and to N of the species", "atoms_like_it_with_itself": 2, "bond_lengths_ang": {"Ru": "2.58 to 2.76", "species N": [2.12]}, "height_over_the_clean_face's_outermost_heavy_atom_ang": 0.0, "binding_energy_eV": {"r²SCAN": 279.79, "RPBE": 279.8, "PBEsol": 279.82}, "shifts": [{"from": "the substrate's own line", "eV": {"r²SCAN": -0.2, "RPBE": -0.19, "PBEsol": -0.17}, "initial-state_part_in_r²SCAN_eV": -0.17, "final-state_part_in_r²SCAN_eV": -0.03}], "in_r²SCAN": {"bader_charge_without_and_with_the_hole_e": [0.15, -0.15], "correction_for_the_hole's_images_already_included_eV": 0.0}}, {"line": "Ru 3d5/2", "atom": "Ru10", "which_is": "surface Ru bonded to 9 Ru, and to Si of the species", "atoms_like_it_with_itself": 2, "bond_lengths_ang": {"Ru": "2.61 to 2.80", "species Si": [2.41]}, "height_over_the_clean_face's_outermost_heavy_atom_ang": 0.1, "binding_energy_eV": {"r²SCAN": 279.55, "RPBE": 279.56, "PBEsol": 279.56}, "shifts": [{"from": "the substrate's own line", "eV": {"r²SCAN": -0.44, "RPBE": -0.43, "PBEsol": -0.43}, "initial-state_part_in_r²SCAN_eV": -0.41, "final-state_part_in_r²SCAN_eV": -0.03}], "in_r²SCAN": {"bader_charge_without_and_with_the_hole_e": [-0.26, -0.52], "correction_for_the_hole's_images_already_included_eV": 0.0}}], "agreement_of_the_functionals": {"shifts_whose_sign_they_agree_on": 9, "shifts_whose_sign_they_disagree_on": 0, "other_shifts_within_0.1_eV_of_zero_in_one_or_more": 1, "their_mean_span": "0.17 eV, or 28% of the shifts' mean size"}, "clean_face's_top_atoms'_binding_energies_in_r²SCAN_eV": ["Ru bonded to 9 Ru, 0.0 Å deep: 279.65", "Ru bonded to 12 Ru, 2.0 Å deep: 280.16"], "structure": {"about": "In Å, with z along the outward normal. The atoms with lines are numbered, and the rest of the species and the slab's nearest atoms follow.", "cell_ang": [[10.788, 0.0, 0.0], [-5.394, 9.343, 0.0], [0.0, 0.0, 21.0]], "atoms": ["Si1 0.00 0.00 0.00", "N2 3.50 3.07 -0.15", "C3 1.45 -3.64 -0.20", "C4 -0.15 1.79 0.70", "C5 2.60 3.79 0.75", "C6 0.00 -0.94 1.65", "Ru7 0.04 1.88 -1.86", "Ru8 5.49 1.82 -1.94", "Ru9 4.08 4.15 -1.88", "Ru10 1.45 -0.45 -1.86", "H -0.37 -1.96 1.55", "H 1.02 -0.98 2.06", "H -0.63 -0.41 2.36", "H 1.48 -4.67 0.22", "H 0.52 -3.17 0.19", "H 2.30 -3.09 0.25", "H -1.13 1.85 1.17", "H -0.07 2.72 0.08", "H 0.64 1.88 1.45", "C 4.54 2.47 0.69", "H 5.33 1.93 0.12", "H 4.10 1.71 1.35", "H 5.05 3.23 1.29", "H 2.25 3.13 1.55", "H 1.71 4.18 0.23", "H 3.11 4.65 1.19", "Ru 2.80 1.91 -1.84", "Ru 0.08 -2.83 -1.90", "Ru 1.44 -5.12 -1.91", "Ru 1.38 4.24 -1.95", "Ru 2.74 -2.82 -1.89", "Ru -1.35 -0.50 -1.88", "Ru 5.45 0.30 -3.96", "Ru 6.81 2.63 -3.97", "Ru 4.10 2.64 -3.98", "Ru 2.77 4.98 -3.97", "Ru -1.29 2.64 -3.96", "Ru 2.76 0.31 -3.99", "Ru 0.07 0.29 -3.95", "Ru 1.42 2.62 -3.96", "Ru 5.45 4.97 -3.97", "Ru 1.41 -2.02 -3.97", "Ru 4.10 -0.49 -1.93", "Ru 8.14 1.86 -1.93", "Ru 6.83 -0.49 -1.92", "Ru -1.28 4.20 -1.93", "Ru 2.75 6.55 -1.93"]}, "run_times": ["the ground state of a slab in VASP, in PBEsol and then RPBE and then r²SCAN (86 atoms): 2,354 s on 16 vCPUs (AMD EPYC).", "a core hole of a slab in VASP, in PBEsol and then RPBE and then r²SCAN, 10 runs (86 atoms): 1,026 to 2,275 s each on 16 vCPUs (AMD EPYC, Intel Xeon)."]}